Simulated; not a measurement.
{"formula": "Ti2MnFe", "space_group": "Fm-3m", "property": "surface energy and work function", "of": {"face": "(1 1 0)", "termination": "Ti2MnFe, with Ti2MnFe at 2.15 Å beneath it as cut"}, "method": {"name": "r²SCAN on a slab", "program": "dft", "known_error": "In our r²SCAN tests on four faces of Fe and Ni, work functions were 0.25 to 1.0 eV too low, and Fe's mean surface energy matched measurement; other magnets' are untested."}, "notes": ["The slab was started in the crystal's magnetic order, and no other was tried at the face.", "The surface stress is rough: in our test on one face of a metal, it went from 0.8 to 1.9 N/m with the mesh and the thickness.", "The moments are sizes, for each element's outermost atoms, however deep those lie. Each is within a sphere whose radius is about 0.4 of its atom's shortest bond, so a change in that bond at the face changes the value by that alone.", "The cut breaks 15.3 Mn–Fe (3.04 Å), 15.3 Ti–Fe (2.63 Å), 15.3 Ti–Mn (2.63 Å) and 15.3 Ti–Ti (3.04 Å) bonds per nm², for the two new faces together.", "The slab is bare and stoichiometric. A learned potential (PET-OMat) chose its cut and starting positions, from which r²SCAN relaxed it. A reconstruction may have been missed, and no other thickness was tried.", "The remaining notes are on the crystal's structure and ground state.", "r²SCAN puts the magnetic metals Cr, Fe and Co too low in energy beside many of their compounds, so one that has been made can seem unstable, most of all where that element is among its competing phases.", "r²SCAN can give a metal moments that are too large, or that the real one lacks, and can choose the wrong order."], "values": {"surface_energy_J_per_m2": 1.94, "work_function_eV": 4.43, "tensile_surface_stress_averaged_over_directions_N_per_m": 1.0, "outer_atoms_move_out_from_slab_middle_A": {"Ti": 0.05, "Mn": -0.04, "Fe": -0.23}, "moment_within_spheres_of_topmost_atoms_μB": {"Ti": 1.18, "Mn": 3.48, "Fe": 2.51}, "their_moment_within_spheres_in_the_crystal_μB": {"Ti": 0.98, "Mn": 2.65, "Fe": 2.18}}, "structure": {"cell": {"a": 6.085}, "sites": [["Ti", "8c", 0.25, 0.25, 0.25], ["Mn", "4a", 0, 0, 0], ["Fe", "4b", 0.5, 0.5, 0.5]], "relaxed_in": "r²SCAN", "starting_structure": "a calculated one from the Open Quantum Materials Database", "slab": {"atoms": 20, "thickness_A": 10.8, "surface_cell": {"a": 4.3, "b": 6.08, "gamma": 90.0}}}, "ground_state": {"method": "r²SCAN", "program": "dft", "energy_above_hull_meV_per_atom": 24, "magnetic_order": "ferrimagnetic"}, "run_times": {"this_property": ["The learned potential PET-OMat, first guess at the structure, which DFT may not use (4 atoms): 11 s on 4 vCPUs (AMD EPYC).", "The learned potential PET-OMat, screening and relaxations of candidate slabs, 3 runs (at most 96 atoms): from 20 s (1 face) to 79 s (8 faces) on 16 vCPUs (AMD EPYC), summing to 2.0 min.", "r²SCAN relaxation in a fixed cell, 4 runs (spin-polarised, cell with vacuum): from 26 s (12 atoms, 81 k-points, 6 steps) to 41 s (24 atoms, 45 k-points, 6 steps) on 16 vCPUs, summing to 2.3 min.", "r²SCAN single point, 5 runs (spin-polarised): from 26 s (12 atoms, 169 k-points, cell with vacuum) to 87 s (24 atoms, 104 k-points, cell with vacuum) on 16 vCPUs, summing to 4.4 min.", "r²SCAN single point, 3 runs (4 atoms, spin-polarised): from 1.8 min (3,718 k-points) to 2.3 min (3,211 k-points) on 4 vCPUs (Intel Xeon), summing to 6.1 min.", "Together these used 2.7 vCPU-hours.", "These runs were for 4 cuts of its faces together."]}}